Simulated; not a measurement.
{"formula": "LiCaAlF6", "space_group": "P-31c", "property": "the elastic constants, and the bulk, shear and Young's moduli", "method": {"name": "small strains, starting from the crystal as relaxed in LDA", "program": "our DFT code", "run_in": "LDA", "as_run": ["Our DFT code strained the relaxed crystal, in LDA."], "in_general": "The cell is strained slightly along each independent direction, its atoms are relaxed, and the elastic constants are read from the stresses, in the ground state's own method and magnetic order. The moduli are Hill's means for a dense polycrystal at 0 K. They say how a perfect crystal gives at first, and nothing of when it yields or breaks. Our DFT code, VASP or ABINIT gives the forces and stresses, and our own scripts fit the constants to them. Outside our DFT code they also relax the atoms, and they correct VASP's stress for its cutoff."}, "notes": ["Our DFT code strained the relaxed crystal, in LDA."], "structure": {"cell": {"a": 4.9, "c": 9.482}, "sites": [["Li", "2c", "1/3", "2/3", 0.25], ["Ca", "2b", 0, 0, 0], ["Al", "2d", "2/3", "1/3", 0.25], ["F", "12i", 0.0247, 0.3734, 0.6424]], "relaxed_in": "LDA", "starting_structure": "a measured one from the Crystallography Open Database"}, "values": {"bulk_modulus_in_GPa": 82, "shear_modulus_in_GPa": 40, "Young's_modulus_in_GPa": 104}, "notes_on_the_results": {"notes": ["Elastic constants in GPa (atoms relaxed under strains of about 1%, x along a and y in the plane of a and b): C₁₁ = 133, C₁₂ = 53.0, C₁₃ = 62.2, C₃₃ = 118, C₄₄ = 58.4, C₁₅ = 21.6.", "A polycrystal, by Hill's mean: bulk modulus 82.0 GPa, shear modulus 40.3 GPa, Young's modulus 104 GPa, Poisson's ratio 0.29."]}, "run_times": {"this_calculation": ["Our DFT code, LDA relaxation in a fixed cell for the elastic constants, 4 runs (18 atoms, 108 k-points): from 5 s to 6 s (both of those: 4 steps) on 16 vCPUs (AMD EPYC), summing to 22 s.", "Our DFT code, LDA relaxation in a fixed cell for the elastic constants (18 atoms, 108 k-points, 1 step): 10 s on 4 vCPUs (Intel Xeon).", "Together these used 6.5 vCPU-minutes."]}}